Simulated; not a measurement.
{"material": "amorphous P₀.₅Ti₀.₅O₁.₉₃N₀.₂₁ on GaN", "family": "amorphous insulators on GaN and silicon carbide", "design": {"channel": "GaN", "host": "Ti", "guest": "P", "share": 0.5, "nitrogen": 0.1}, "what": "one periodic stack of amorphous P₀.₅Ti₀.₅O₁.₉₃N₀.₂₁ and GaN(0001), with two interfaces", "formula": "Ga120Ti18H18N128O78P18", "method": "Quenched from the melt with the learned potential PET-MAD, and partly relaxed in r²SCAN with the channel's inner planes held. The barriers use this stack's line-up, HSE06 edges for the channel, and dielectric-dependent PBE0 edges for the vibrating glass. The channel is two mirrored halves, whose backs are capped with hydrogen and face each other across a gap.", "check_against_measurements": {"summary": "Barriers for holes were compared with 18 photoemission values from three groups, mostly of simple oxides on GaN. A change of insulator within one group's values was 0.63 eV off, against 1.03 eV for predicting no change, but among the metal oxides alone it was hardly better than predicting no change. Barriers for electrons failed the same check (1.6 eV off, no better than no change), and oxynitrides, the interface's own dipole and the other properties are unchecked.", "properties": {"barrier for holes": {"bar": "missed, with an error in a change of 0.63 eV, where 0.5 was allowed and predicting no change gives 1.03", "least_change_taken_as_resolved": "0.65 eV"}}, "failed": {"barrier for electrons": "an error in a change of 1.63 eV, against a bar of 0.50 and 1.60 for predicting no change"}}, "known_limit": "Against 12 measured cases on GaN and SiC, ten of this method's conduction edges were within about 0.8 eV, as often high as low. MgO's was about 3 eV too low, and that of an oxide of Al and Ti 1.5 eV too high. So a change in the barrier for electrons between insulators was no better than predicting none.", "caveats": ["By our own rule, a cell is partly crystallised if its cations' strongest Bragg peak is over half a perfect crystal's. Glassy ones have 0.15 to 0.4 of it, and some lie between.", "The hybrid's gaps of these glasses can miss those of real films by about 2 eV either way. Silica's is 9.9 eV against a measured 8.9 (Afanas'ev and Stesmans, 2000), and MgO's barriers on GaN are 2.3 eV for holes and 0.1 for electrons, against a measured 1.2 and 2.8 (Supardan and colleagues, 2019)."], "against_photoemission": "This very pair wasn't compared. In the check's TiO₂ on GaN, the insulator's conduction edge over the channel's valence edge is 0.53 eV above one group's measured value, and the barrier for holes is 0.34 eV above one group's measured value. Nitrogen moves the valence edge, and this design may miss by another amount.", "quench_ps": 13.8, "partly_crystallised": false, "strongest_bragg_peak_of_the_cations": 0.209, "barriers_ev": {"electrons": 1.886, "holes": 0.503}, "r2scan_gap_at_one_k_point_ev": 1.573, "largest_force_left_ev_angstrom": 0.108, "structure_from_learned_potential": {"lattice_angstrom": [[9.567, 5.524, 0.0], [-9.567, 5.524, 0.0], [0.0, 0.0, 48.02]], "sites_fractional": [["Ga", 0.0018, 0.5082, 0.5851], ["Ga", 0.1636, 0.8339, 0.583], ["Ga", 0.0023, 0.9993, 0.5824], ["Ga", 0.1585, 0.3271, 0.5867], ["Ga", 0.3279, 0.6694, 0.5859], ["Ga", 0.3329, 0.1714, 0.5806], ["Ga", 0.4977, 0.5013, 0.5844], ["Ga", 0.6604, 0.8332, 0.5827], ["Ga", 0.4986, 0.0033, 0.5818], ["Ga", 0.6658, 0.3364, 0.5811], ["Ga", 0.8297, 0.667, 0.5838], ["Ga", 0.8286, 0.1701, 0.582], ["N", 0.1657, 0.6686, 0.5696], ["N", 0.3304, 0.002, 0.5705], ["N", 0.1634, 0.1692, 0.5689], ["N", 0.3265, 0.4984, 0.5736], ["N", 0.4932, 0.8333, 0.5703], ["N", 0.5004, 0.3379, 0.5696], ["N", 0.6634, 0.6685, 0.5703], ["N", 0.8328, 0.0018, 0.5722], ["N", 0.6651, 0.1687, 0.5684], ["N", 0.8343, 0.5027, 0.5708], ["N", 0.9956, 0.8307, 0.5701], ["N", 0.9987, 0.3376, 0.5723], ["Ga", 0.1669, 0.6666, 0.53], ["Ga", 0.3326, 0.9996, 0.5297], ["Ga", 0.1659, 0.1677, 0.5293], ["Ga", 0.3319, 0.4997, 0.5315], ["Ga", 0.4981, 0.8324, 0.5299], ["Ga", 0.5003, 0.3345, 0.5294], ["Ga", 0.6663, 0.6665, 0.53], ["Ga", 0.8334, 1.0, 0.5302], ["Ga", 0.6665, 0.1669, 0.5287], ["Ga", 0.8347, 0.501, 0.5301], ["Ga", 0.9995, 0.8325, 0.5298], ["Ga", 0.0011, 0.335, 0.5308], ["N", 0.0, 0.5, 0.5169], ["N", 0.1667, 0.8333, 0.5169], ["N", 0.0, 0.0, 0.5169], ["N", 0.1667, 0.3333, 0.5169], ["N", 0.3333, 0.6667, 0.5169], ["N", 0.3333, 0.1667, 0.5169], ["N", 0.5, 0.5, 0.5169], ["N", 0.6667, 0.8333, 0.5169], ["N", 0.5, 0.0, 0.5169], ["N", 0.6667, 0.3333, 0.5169], ["N", 0.8333, 0.6667, 0.5169], ["N", 0.8333, 0.1667, 0.5169], ["Ga", 0.0, 0.5, 0.4761], ["Ga", 0.1667, 0.8333, 0.4761], ["Ga", 0.0, 0.0, 0.4761], ["Ga", 0.1667, 0.3333, 0.4761], ["Ga", 0.3333, 0.6667, 0.4761], ["Ga", 0.3333, 0.1667, 0.4761], ["Ga", 0.5, 0.5, 0.4761], ["Ga", 0.6667, 0.8333, 0.4761], ["Ga", 0.5, 0.0, 0.4761], ["Ga", 0.6667, 0.3333, 0.4761], ["Ga", 0.8333, 0.6667, 0.4761], ["Ga", 0.8333, 0.1667, 0.4761], ["N", 0.1667, 0.6667, 0.4628], ["N", 0.3333, 1.0, 0.4628], ["N", 0.1667, 0.1667, 0.4628], ["N", 0.3333, 0.5, 0.4628], ["N", 0.5, 0.8333, 0.4628], ["N", 0.5, 0.3333, 0.4628], ["N", 0.6667, 0.6667, 0.4628], ["N", 0.8333, 1.0, 0.4628], ["N", 0.6667, 0.1667, 0.4628], ["N", 0.8333, 0.5, 0.4628], ["N", 0.0, 0.8333, 0.4628], ["N", 1.0, 0.3333, 0.4628], ["Ga", 0.1667, 0.6667, 0.422], ["Ga", 0.3333, 1.0, 0.422], ["Ga", 0.1667, 0.1667, 0.422], ["Ga", 0.3333, 0.5, 0.422], ["Ga", 0.5, 0.8333, 0.422], ["Ga", 0.5, 0.3333, 0.422], ["Ga", 0.6667, 0.6667, 0.422], ["Ga", 0.8333, 1.0, 0.422], ["Ga", 0.6667, 0.1667, 0.422], ["Ga", 0.8333, 0.5, 0.422], ["Ga", 0.0, 0.8333, 0.422], ["Ga", 1.0, 0.3333, 0.422], ["N", 0.0, 0.5, 0.4087], ["N", 0.1667, 0.8333, 0.4087], ["N", 0.0, 0.0, 0.4087], ["N", 0.1667, 0.3333, 0.4087], ["N", 0.3333, 0.6667, 0.4087], ["N", 0.3333, 0.1667, 0.4087], ["N", 0.5, 0.5, 0.4087], ["N", 0.6667, 0.8333, 0.4087], ["N", 0.5, 0.0, 0.4087], ["N", 0.6667, 0.3333, 0.4087], ["N", 0.8333, 0.6667, 0.4087], ["N", 0.8333, 0.1667, 0.4087], ["Ga", 0.0, 0.5, 0.3679], ["Ga", 0.1667, 0.8333, 0.3679], ["Ga", 0.0, 0.0, 0.3679], ["Ga", 0.1667, 0.3333, 0.3679], ["Ga", 0.3333, 0.6667, 0.3679], ["Ga", 0.3333, 0.1667, 0.3679], ["Ga", 0.5, 0.5, 0.3679], ["Ga", 0.6667, 0.8333, 0.3679], ["Ga", 0.5, 0.0, 0.3679], ["Ga", 0.6667, 0.3333, 0.3679], ["Ga", 0.8333, 0.6667, 0.3679], ["Ga", 0.8333, 0.1667, 0.3679], ["N", 0.1667, 0.6667, 0.3546], ["N", 0.3333, 1.0, 0.3546], ["N", 0.1667, 0.1667, 0.3546], ["N", 0.3333, 0.5, 0.3546], ["N", 0.5, 0.8333, 0.3546], ["N", 0.5, 0.3333, 0.3546], ["N", 0.6667, 0.6667, 0.3546], ["N", 0.8333, 1.0, 0.3546], ["N", 0.6667, 0.1667, 0.3546], ["N", 0.8333, 0.5, 0.3546], ["N", 0.0, 0.8333, 0.3546], ["N", 1.0, 0.3333, 0.3546], ["H", 0.3333, 1.0, 0.3334], ["H", 0.1667, 0.1667, 0.3334], ["H", 0.3333, 0.5, 0.3334], ["H", 0.5, 0.8333, 0.3334], ["H", 0.6667, 0.6667, 0.3334], ["H", 0.6667, 0.1667, 0.3334], ["H", 0.8333, 0.5, 0.3334], ["H", 0.0, 0.8333, 0.3334], ["H", 1.0, 0.3333, 0.3334], ["Ga", 0.0044, 0.5004, 0.0001], ["Ga", 0.1652, 0.8318, 0.0015], ["Ga", 0.0001, 0.9976, 0.0062], ["Ga", 0.1603, 0.3249, 0.9996], ["Ga", 0.3331, 0.6607, 0.0012], ["Ga", 0.3319, 0.1642, 0.0012], ["Ga", 0.4952, 0.4926, 0.9958], ["Ga", 0.6584, 0.8224, 0.9985], ["Ga", 0.4968, 0.9988, 0.9995], ["Ga", 0.6707, 0.3339, 0.001], ["Ga", 0.835, 0.6676, 0.0004], ["Ga", 0.83, 0.1623, 0.0017], ["N", 0.1711, 0.6677, 0.0142], ["N", 0.3308, 0.9987, 0.0139], ["N", 0.1679, 0.1664, 0.0153], ["N", 0.3297, 0.4912, 0.0125], ["N", 0.4987, 0.8318, 0.0129], ["N", 0.5021, 0.3333, 0.0124], ["N", 0.6622, 0.6583, 0.0121], ["N", 0.8259, 0.9911, 0.0131], ["N", 0.6641, 0.1649, 0.0137], ["N", 0.838, 0.5023, 0.0132], ["N", 0.9987, 0.8288, 0.016], ["N", 0.9969, 0.3296, 0.0134], ["Ga", 0.1676, 0.667, 0.0545], ["Ga", 0.3331, 0.9999, 0.0543], ["Ga", 0.1681, 0.168, 0.0552], ["Ga", 0.3334, 0.4983, 0.0535], ["Ga", 0.5001, 0.8336, 0.0538], ["Ga", 0.5006, 0.3346, 0.0535], ["Ga", 0.6657, 0.6651, 0.0532], ["Ga", 0.8308, 0.9981, 0.0544], ["Ga", 0.6658, 0.1664, 0.0542], ["Ga", 0.8346, 0.5009, 0.054], ["Ga", 0.9999, 0.8316, 0.0555], ["Ga", 0.0002, 0.3333, 0.0541], ["N", 0.0, 0.5, 0.0674], ["N", 0.1667, 0.8333, 0.0674], ["N", 0.0, 0.0, 0.0674], ["N", 0.1667, 0.3333, 0.0674], ["N", 0.3333, 0.6667, 0.0674], ["N", 0.3333, 0.1667, 0.0674], ["N", 0.5, 0.5, 0.0674], ["N", 0.6667, 0.8333, 0.0674], ["N", 0.5, 0.0, 0.0674], ["N", 0.6667, 0.3333, 0.0674], ["N", 0.8333, 0.6667, 0.0674], ["N", 0.8333, 0.1667, 0.0674], ["Ga", 0.0, 0.5, 0.1082], ["Ga", 0.1667, 0.8333, 0.1082], ["Ga", 0.0, 0.0, 0.1082], ["Ga", 0.1667, 0.3333, 0.1082], ["Ga", 0.3333, 0.6667, 0.1082], ["Ga", 0.3333, 0.1667, 0.1082], ["Ga", 0.5, 0.5, 0.1082], ["Ga", 0.6667, 0.8333, 0.1082], ["Ga", 0.5, 0.0, 0.1082], ["Ga", 0.6667, 0.3333, 0.1082], ["Ga", 0.8333, 0.6667, 0.1082], ["Ga", 0.8333, 0.1667, 0.1082], ["N", 0.1667, 0.6667, 0.1215], ["N", 0.3333, 1.0, 0.1215], ["N", 0.1667, 0.1667, 0.1215], ["N", 0.3333, 0.5, 0.1215], ["N", 0.5, 0.8333, 0.1215], ["N", 0.5, 0.3333, 0.1215], ["N", 0.6667, 0.6667, 0.1215], ["N", 0.8333, 1.0, 0.1215], ["N", 0.6667, 0.1667, 0.1215], ["N", 0.8333, 0.5, 0.1215], ["N", 0.0, 0.8333, 0.1215], ["N", 1.0, 0.3333, 0.1215], ["Ga", 0.1667, 0.6667, 0.1623], ["Ga", 0.3333, 1.0, 0.1623], ["Ga", 0.1667, 0.1667, 0.1623], ["Ga", 0.3333, 0.5, 0.1623], ["Ga", 0.5, 0.8333, 0.1623], ["Ga", 0.5, 0.3333, 0.1623], ["Ga", 0.6667, 0.6667, 0.1623], ["Ga", 0.8333, 1.0, 0.1623], ["Ga", 0.6667, 0.1667, 0.1623], ["Ga", 0.8333, 0.5, 0.1623], ["Ga", 0.0, 0.8333, 0.1623], ["Ga", 1.0, 0.3333, 0.1623], ["N", 0.0, 0.5, 0.1756], ["N", 0.1667, 0.8333, 0.1756], ["N", 0.0, 0.0, 0.1756], ["N", 0.1667, 0.3333, 0.1756], ["N", 0.3333, 0.6667, 0.1756], ["N", 0.3333, 0.1667, 0.1756], ["N", 0.5, 0.5, 0.1756], ["N", 0.6667, 0.8333, 0.1756], ["N", 0.5, 0.0, 0.1756], ["N", 0.6667, 0.3333, 0.1756], ["N", 0.8333, 0.6667, 0.1756], ["N", 0.8333, 0.1667, 0.1756], ["Ga", 0.0, 0.5, 0.2163], ["Ga", 0.1667, 0.8333, 0.2163], ["Ga", 0.0, 0.0, 0.2163], ["Ga", 0.1667, 0.3333, 0.2163], ["Ga", 0.3333, 0.6667, 0.2163], ["Ga", 0.3333, 0.1667, 0.2163], ["Ga", 0.5, 0.5, 0.2163], ["Ga", 0.6667, 0.8333, 0.2163], ["Ga", 0.5, 0.0, 0.2163], ["Ga", 0.6667, 0.3333, 0.2163], ["Ga", 0.8333, 0.6667, 0.2163], ["Ga", 0.8333, 0.1667, 0.2163], ["N", 0.1667, 0.6667, 0.2297], ["N", 0.3333, 1.0, 0.2297], ["N", 0.1667, 0.1667, 0.2297], ["N", 0.3333, 0.5, 0.2297], ["N", 0.5, 0.8333, 0.2297], ["N", 0.5, 0.3333, 0.2297], ["N", 0.6667, 0.6667, 0.2297], ["N", 0.8333, 1.0, 0.2297], ["N", 0.6667, 0.1667, 0.2297], ["N", 0.8333, 0.5, 0.2297], ["N", 0.0, 0.8333, 0.2297], ["N", 1.0, 0.3333, 0.2297], ["H", 0.3333, 1.0, 0.2509], ["H", 0.1667, 0.1667, 0.2509], ["H", 0.3333, 0.5, 0.2509], ["H", 0.5, 0.8333, 0.2509], ["H", 0.6667, 0.6667, 0.2509], ["H", 0.6667, 0.1667, 0.2509], ["H", 0.8333, 0.5, 0.2509], ["H", 0.0, 0.8333, 0.2509], ["H", 1.0, 0.3333, 0.2509], ["O", 0.2263, 0.2214, 0.7079], ["O", 0.6287, 0.6811, 0.7423], ["O", 0.5943, 0.9097, 0.6666], ["P", 0.6568, 0.1848, 0.6314], ["O", 0.62, 0.0158, 0.7643], ["N", 0.1289, 0.8425, 0.8807], ["O", 0.5326, 0.0524, 0.6191], ["P", 0.6966, 0.3384, 0.9327], ["O", 0.3437, 0.9175, 0.7724], ["Ti", 0.9416, 0.3633, 0.7049], ["O", 0.48, 0.595, 0.8154], ["N", 0.1323, 0.8181, 0.9618], ["P", 0.0089, 0.8477, 0.953], ["P", 0.4761, 0.6154, 0.7414], ["N", 0.0186, 0.9162, 0.9234], ["O", 0.3968, 0.5413, 0.7145], ["O", 0.5062, 0.3719, 0.8286], ["P", 0.4739, 0.6414, 0.9469], ["O", 0.4258, 0.7167, 0.7521], ["Ti", 0.7883, 0.5516, 0.8811], ["N", 0.1072, 0.247, 0.6255], ["O", 0.3861, 0.8372, 0.704], ["O", 0.1118, 0.2395, 0.7541], ["P", 0.1005, 0.688, 0.8822], ["O", 0.6546, 0.4642, 0.6745], ["Ti", 0.0824, 0.0839, 0.771], ["O", 0.718, 0.378, 0.9637], ["N", 0.4677, 0.4913, 0.9547], ["O", 0.6089, 0.8201, 0.6193], ["O", 0.9212, 0.1396, 0.9204], ["O", 0.8189, 0.6764, 0.7013], ["Ti", 0.4819, 0.0129, 0.9252], ["O", 0.8388, 0.228, 0.7272], ["P", 0.1724, 0.1993, 0.8249], ["O", 0.32, 0.2043, 0.618], ["O", 0.6729, 0.3671, 0.8641], ["O", 0.387, 0.4771, 0.7609], ["O", 0.4909, 0.1704, 0.7594], ["O", 0.002, 0.1345, 0.6827], ["O", 0.2017, 0.1256, 0.6616], ["O", 0.1687, 0.8138, 0.6207], ["O", 0.226, 0.6761, 0.8726], ["O", 0.2695, 0.3055, 0.8023], ["O", 0.8014, 0.1295, 0.9644], ["O", 0.0336, 0.0095, 0.8772], ["Ti", 0.1746, 0.6828, 0.9446], ["Ti", 0.4066, 0.3038, 0.935], ["P", 0.0113, 0.8748, 0.8908], ["O", 0.8257, 0.9859, 0.644], ["O", 0.9681, 0.9281, 0.7527], ["O", 0.2411, 0.1171, 0.8369], ["Ti", 0.4709, 0.8549, 0.778], ["O", 0.8635, 0.7464, 0.8857], ["P", 0.346, 0.0408, 0.7564], ["O", 0.1125, 0.2585, 0.9632], ["O", 0.3321, 0.1929, 0.9632], ["O", 0.7589, 0.3682, 0.7615], ["O", 0.0826, 0.7493, 0.7233], ["O", 0.6034, 0.764, 0.9612], ["O", 0.5795, 0.1177, 0.7134], ["O", 0.2975, 0.0011, 0.7268], ["P", 0.7474, 0.5178, 0.7001], ["Ti", 0.0693, 0.1313, 0.9376], ["O", 0.6659, 0.3187, 0.6198], ["O", 0.3524, 0.7295, 0.8091], ["Ti", 0.4107, 0.7829, 0.8883], ["O", 0.857, 0.4732, 0.701], ["O", 0.0318, 0.5491, 0.6232], ["O", 0.6745, 0.738, 0.6614], ["O", 0.805, 0.2865, 0.9256], ["P", 0.1633, 0.6841, 0.6344], ["O", 0.0275, 0.987, 0.9683], ["Ti", 0.2376, 0.8466, 0.6971], ["O", 0.6204, 0.5474, 0.8684], ["Ti", 0.95, 0.7842, 0.7298], ["O", 0.65, 0.1778, 0.6623], ["N", 0.1545, 0.2727, 0.8521], ["O", 0.0606, 0.5272, 0.9639], ["O", 0.2936, 0.6761, 0.624], ["N", 0.538, 0.234, 0.9249], ["O", 0.6504, 0.4514, 0.7265], ["P", 0.7227, 0.4821, 0.7574], ["O", 0.598, 0.852, 0.8066], ["O", 0.4563, 0.9524, 0.8833], ["O", 0.421, 0.3029, 0.8778], ["O", 0.517, 0.5064, 0.6222], ["O", 0.7984, 0.1885, 0.6211], ["Ti", 0.6631, 0.5815, 0.644], ["O", 0.8495, 0.6273, 0.7557], ["P", 0.1739, 0.1451, 0.6304], ["Ti", 0.6632, 0.173, 0.746], ["O", 0.337, 0.8095, 0.9236], ["O", 0.2433, 0.0758, 0.7718], ["O", 0.8084, 0.6534, 0.6216], ["O", 0.1208, 0.4268, 0.7165], ["O", 0.2296, 0.2216, 0.915], ["O", 0.0635, 0.9535, 0.6989], ["O", 0.6145, 0.4711, 0.7781], ["Ti", 0.2133, 0.1794, 0.8729], ["O", 0.9401, 0.3194, 0.668], ["O", 0.0668, 0.6299, 0.9131], ["O", 0.4662, 0.6633, 0.9159], ["O", 0.0695, 0.0004, 0.6185], ["N", 0.6484, 0.0206, 0.9203], ["Ti", 0.4549, 0.4427, 0.7978], ["O", 0.4737, 0.0091, 0.9627], ["O", 0.9622, 0.5828, 0.8671], ["O", 0.1583, 0.6995, 0.6658], ["O", 0.7597, 0.4797, 0.9167], ["O", 0.4879, 0.7448, 0.8547], ["O", 0.0389, 0.0985, 0.8083], ["P", 0.1172, 0.1018, 0.6899], ["Ti", 0.2346, 0.3709, 0.7294], ["P", 0.4787, 0.733, 0.8234], ["O", 0.3406, 0.6406, 0.9615], ["P", 0.6753, 0.8649, 0.6483], ["O", 0.3483, 0.9901, 0.6726], ["Ti", 0.5089, 0.0041, 0.6839], ["P", 0.5478, 0.3912, 0.8593], ["O", 0.8655, 0.7259, 0.9624], ["Ti", 0.9412, 0.1831, 0.6494], ["P", 0.7883, 0.134, 0.9328]]}, "structure_after_r2scan": {"lattice_angstrom": [[9.567, 5.524, 0.0], [-9.567, 5.524, 0.0], [0.0, 0.0, 48.02]], "sites_fractional": [["Ga", 0.0038, 0.507, 0.5852], ["Ga", 0.1652, 0.8327, 0.5834], ["Ga", 0.0035, 0.9979, 0.5818], ["Ga", 0.1597, 0.3251, 0.5874], ["Ga", 0.3294, 0.6677, 0.5859], ["Ga", 0.334, 0.1698, 0.5815], ["Ga", 0.5005, 0.5004, 0.5855], ["Ga", 0.6647, 0.833, 0.5826], ["Ga", 0.4999, 0.0012, 0.5823], ["Ga", 0.6669, 0.3334, 0.5824], ["Ga", 0.8316, 0.6651, 0.5838], ["Ga", 0.8306, 0.1685, 0.5824], ["N", 0.1676, 0.6678, 0.5696], ["N", 0.3322, 0.0009, 0.5707], ["N", 0.1658, 0.1687, 0.569], ["N", 0.3289, 0.497, 0.574], ["N", 0.4962, 0.8319, 0.5708], ["N", 0.502, 0.3361, 0.5704], ["N", 0.6652, 0.6669, 0.5705], ["N", 0.8352, 0.0017, 0.5716], ["N", 0.6664, 0.1671, 0.5687], ["N", 0.8348, 0.4994, 0.571], ["N", 0.9977, 0.8291, 0.57], ["N", 0.0006, 0.3363, 0.5724], ["Ga", 0.167, 0.6666, 0.53], ["Ga", 0.3328, 0.9997, 0.53], ["Ga", 0.1666, 0.168, 0.5294], ["Ga", 0.3322, 0.4993, 0.5318], ["Ga", 0.4984, 0.8323, 0.5302], ["Ga", 0.5006, 0.3344, 0.5299], ["Ga", 0.6664, 0.6661, 0.5302], ["Ga", 0.8337, 0.0002, 0.5301], ["Ga", 0.6666, 0.1669, 0.5291], ["Ga", 0.8344, 0.5002, 0.5303], ["Ga", 0.9997, 0.8321, 0.5298], ["Ga", 0.0015, 0.3349, 0.531], ["N", 0.0, 0.5, 0.5169], ["N", 0.1667, 0.8333, 0.5169], ["N", 0.0, 0.0, 0.5169], ["N", 0.1667, 0.3333, 0.5169], ["N", 0.3333, 0.6667, 0.5169], ["N", 0.3333, 0.1667, 0.5169], ["N", 0.5, 0.5, 0.5169], ["N", 0.6667, 0.8333, 0.5169], ["N", 0.5, 0.0, 0.5169], ["N", 0.6667, 0.3333, 0.5169], ["N", 0.8333, 0.6667, 0.5169], ["N", 0.8333, 0.1667, 0.5169], ["Ga", 0.0, 0.5, 0.4761], ["Ga", 0.1667, 0.8333, 0.4761], ["Ga", 0.0, 0.0, 0.4761], ["Ga", 0.1667, 0.3333, 0.4761], ["Ga", 0.3333, 0.6667, 0.4761], ["Ga", 0.3333, 0.1667, 0.4761], ["Ga", 0.5, 0.5, 0.4761], ["Ga", 0.6667, 0.8333, 0.4761], ["Ga", 0.5, 0.0, 0.4761], ["Ga", 0.6667, 0.3333, 0.4761], ["Ga", 0.8333, 0.6667, 0.4761], ["Ga", 0.8333, 0.1667, 0.4761], ["N", 0.1667, 0.6667, 0.4628], ["N", 0.3333, 1.0, 0.4628], ["N", 0.1667, 0.1667, 0.4628], ["N", 0.3333, 0.5, 0.4628], ["N", 0.5, 0.8333, 0.4628], ["N", 0.5, 0.3333, 0.4628], ["N", 0.6667, 0.6667, 0.4628], ["N", 0.8333, 1.0, 0.4628], ["N", 0.6667, 0.1667, 0.4628], ["N", 0.8333, 0.5, 0.4628], ["N", 0.0, 0.8333, 0.4628], ["N", 1.0, 0.3333, 0.4628], ["Ga", 0.1667, 0.6667, 0.422], ["Ga", 0.3333, 1.0, 0.422], ["Ga", 0.1667, 0.1667, 0.422], ["Ga", 0.3333, 0.5, 0.422], ["Ga", 0.5, 0.8333, 0.422], ["Ga", 0.5, 0.3333, 0.422], ["Ga", 0.6667, 0.6667, 0.422], ["Ga", 0.8333, 1.0, 0.422], ["Ga", 0.6667, 0.1667, 0.422], ["Ga", 0.8333, 0.5, 0.422], ["Ga", 0.0, 0.8333, 0.422], ["Ga", 1.0, 0.3333, 0.422], ["N", 0.0, 0.5, 0.4087], ["N", 0.1667, 0.8333, 0.4087], ["N", 0.0, 0.0, 0.4087], ["N", 0.1667, 0.3333, 0.4087], ["N", 0.3333, 0.6667, 0.4087], ["N", 0.3333, 0.1667, 0.4087], ["N", 0.5, 0.5, 0.4087], ["N", 0.6667, 0.8333, 0.4087], ["N", 0.5, 0.0, 0.4087], ["N", 0.6667, 0.3333, 0.4087], ["N", 0.8333, 0.6667, 0.4087], ["N", 0.8333, 0.1667, 0.4087], ["Ga", 0.0, 0.5, 0.3679], ["Ga", 0.1667, 0.8333, 0.3679], ["Ga", 0.0, 0.0, 0.3679], ["Ga", 0.1667, 0.3333, 0.3679], ["Ga", 0.3333, 0.6667, 0.3679], ["Ga", 0.3333, 0.1667, 0.3679], ["Ga", 0.5, 0.5, 0.3679], ["Ga", 0.6667, 0.8333, 0.3679], ["Ga", 0.5, 0.0, 0.3679], ["Ga", 0.6667, 0.3333, 0.3679], ["Ga", 0.8333, 0.6667, 0.3679], ["Ga", 0.8333, 0.1667, 0.3679], ["N", 0.1667, 0.6667, 0.3546], ["N", 0.3333, 1.0, 0.3546], ["N", 0.1667, 0.1667, 0.3546], ["N", 0.3333, 0.5, 0.3546], ["N", 0.5, 0.8333, 0.3546], ["N", 0.5, 0.3333, 0.3546], ["N", 0.6667, 0.6667, 0.3546], ["N", 0.8333, 1.0, 0.3546], ["N", 0.6667, 0.1667, 0.3546], ["N", 0.8333, 0.5, 0.3546], ["N", 0.0, 0.8333, 0.3546], ["N", 1.0, 0.3333, 0.3546], ["H", 0.3333, 1.0, 0.3334], ["H", 0.1667, 0.1667, 0.3334], ["H", 0.3333, 0.5, 0.3334], ["H", 0.5, 0.8333, 0.3334], ["H", 0.6667, 0.6667, 0.3334], ["H", 0.6667, 0.1667, 0.3334], ["H", 0.8333, 0.5, 0.3334], ["H", 0.0, 0.8333, 0.3334], ["H", 1.0, 0.3333, 0.3334], ["Ga", 0.0062, 0.5023, 0.9997], ["Ga", 0.1665, 0.8338, 0.0013], ["Ga", 0.0018, 0.0001, 0.0058], ["Ga", 0.1621, 0.3265, 0.9994], ["Ga", 0.3342, 0.6618, 0.0011], ["Ga", 0.3335, 0.1658, 0.0013], ["Ga", 0.4971, 0.4943, 0.9962], ["Ga", 0.6594, 0.8239, 0.9987], ["Ga", 0.4978, 0.0003, 0.9995], ["Ga", 0.6725, 0.3359, 0.0007], ["Ga", 0.837, 0.6703, 0.9999], ["Ga", 0.8315, 0.1649, 0.0018], ["N", 0.1727, 0.6697, 0.0142], ["N", 0.332, 0.0003, 0.0141], ["N", 0.1694, 0.168, 0.0154], ["N", 0.3314, 0.4929, 0.0127], ["N", 0.4997, 0.8332, 0.013], ["N", 0.5039, 0.335, 0.0125], ["N", 0.6645, 0.6603, 0.0122], ["N", 0.8274, 0.9933, 0.0129], ["N", 0.6656, 0.1669, 0.0137], ["N", 0.84, 0.5048, 0.0131], ["N", 1.0, 0.8312, 0.0158], ["N", 0.9991, 0.3319, 0.0134], ["Ga", 0.1678, 0.6673, 0.0543], ["Ga", 0.3331, 0.0, 0.0542], ["Ga", 0.1683, 0.1683, 0.0551], ["Ga", 0.3333, 0.4985, 0.0534], ["Ga", 0.5, 0.8337, 0.0537], ["Ga", 0.5009, 0.3348, 0.0534], ["Ga", 0.666, 0.6652, 0.0531], ["Ga", 0.8309, 0.9983, 0.0542], ["Ga", 0.6658, 0.1667, 0.0541], ["Ga", 0.835, 0.5014, 0.0537], ["Ga", 1.0, 0.8318, 0.0553], ["Ga", 0.0006, 0.3339, 0.0539], ["N", 0.0, 0.5, 0.0674], ["N", 0.1667, 0.8333, 0.0674], ["N", 0.0, 0.0, 0.0674], ["N", 0.1667, 0.3333, 0.0674], ["N", 0.3333, 0.6667, 0.0674], ["N", 0.3333, 0.1667, 0.0674], ["N", 0.5, 0.5, 0.0674], ["N", 0.6667, 0.8333, 0.0674], ["N", 0.5, 0.0, 0.0674], ["N", 0.6667, 0.3333, 0.0674], ["N", 0.8333, 0.6667, 0.0674], ["N", 0.8333, 0.1667, 0.0674], ["Ga", 0.0, 0.5, 0.1082], ["Ga", 0.1667, 0.8333, 0.1082], ["Ga", 0.0, 0.0, 0.1082], ["Ga", 0.1667, 0.3333, 0.1082], ["Ga", 0.3333, 0.6667, 0.1082], ["Ga", 0.3333, 0.1667, 0.1082], ["Ga", 0.5, 0.5, 0.1082], ["Ga", 0.6667, 0.8333, 0.1082], ["Ga", 0.5, 0.0, 0.1082], ["Ga", 0.6667, 0.3333, 0.1082], ["Ga", 0.8333, 0.6667, 0.1082], ["Ga", 0.8333, 0.1667, 0.1082], ["N", 0.1667, 0.6667, 0.1215], ["N", 0.3333, 1.0, 0.1215], ["N", 0.1667, 0.1667, 0.1215], ["N", 0.3333, 0.5, 0.1215], ["N", 0.5, 0.8333, 0.1215], ["N", 0.5, 0.3333, 0.1215], ["N", 0.6667, 0.6667, 0.1215], ["N", 0.8333, 1.0, 0.1215], ["N", 0.6667, 0.1667, 0.1215], ["N", 0.8333, 0.5, 0.1215], ["N", 0.0, 0.8333, 0.1215], ["N", 1.0, 0.3333, 0.1215], ["Ga", 0.1667, 0.6667, 0.1623], ["Ga", 0.3333, 1.0, 0.1623], ["Ga", 0.1667, 0.1667, 0.1623], ["Ga", 0.3333, 0.5, 0.1623], ["Ga", 0.5, 0.8333, 0.1623], ["Ga", 0.5, 0.3333, 0.1623], ["Ga", 0.6667, 0.6667, 0.1623], ["Ga", 0.8333, 1.0, 0.1623], ["Ga", 0.6667, 0.1667, 0.1623], ["Ga", 0.8333, 0.5, 0.1623], ["Ga", 0.0, 0.8333, 0.1623], ["Ga", 1.0, 0.3333, 0.1623], ["N", 0.0, 0.5, 0.1756], ["N", 0.1667, 0.8333, 0.1756], ["N", 0.0, 0.0, 0.1756], ["N", 0.1667, 0.3333, 0.1756], ["N", 0.3333, 0.6667, 0.1756], ["N", 0.3333, 0.1667, 0.1756], ["N", 0.5, 0.5, 0.1756], ["N", 0.6667, 0.8333, 0.1756], ["N", 0.5, 0.0, 0.1756], ["N", 0.6667, 0.3333, 0.1756], ["N", 0.8333, 0.6667, 0.1756], ["N", 0.8333, 0.1667, 0.1756], ["Ga", 0.0, 0.5, 0.2163], ["Ga", 0.1667, 0.8333, 0.2163], ["Ga", 0.0, 0.0, 0.2163], ["Ga", 0.1667, 0.3333, 0.2163], ["Ga", 0.3333, 0.6667, 0.2163], ["Ga", 0.3333, 0.1667, 0.2163], ["Ga", 0.5, 0.5, 0.2163], ["Ga", 0.6667, 0.8333, 0.2163], ["Ga", 0.5, 0.0, 0.2163], ["Ga", 0.6667, 0.3333, 0.2163], ["Ga", 0.8333, 0.6667, 0.2163], ["Ga", 0.8333, 0.1667, 0.2163], ["N", 0.1667, 0.6667, 0.2297], ["N", 0.3333, 1.0, 0.2297], ["N", 0.1667, 0.1667, 0.2297], ["N", 0.3333, 0.5, 0.2297], ["N", 0.5, 0.8333, 0.2297], ["N", 0.5, 0.3333, 0.2297], ["N", 0.6667, 0.6667, 0.2297], ["N", 0.8333, 1.0, 0.2297], ["N", 0.6667, 0.1667, 0.2297], ["N", 0.8333, 0.5, 0.2297], ["N", 0.0, 0.8333, 0.2297], ["N", 1.0, 0.3333, 0.2297], ["H", 0.3333, 1.0, 0.2509], ["H", 0.1667, 0.1667, 0.2509], ["H", 0.3333, 0.5, 0.2509], ["H", 0.5, 0.8333, 0.2509], ["H", 0.6667, 0.6667, 0.2509], ["H", 0.6667, 0.1667, 0.2509], ["H", 0.8333, 0.5, 0.2509], ["H", 0.0, 0.8333, 0.2509], ["H", 1.0, 0.3333, 0.2509], ["O", 0.2636, 0.2541, 0.7035], ["O", 0.6658, 0.696, 0.7431], ["O", 0.5868, 0.8851, 0.667], ["P", 0.6589, 0.1748, 0.6322], ["O", 0.663, 0.0468, 0.7707], ["N", 0.1396, 0.8511, 0.8808], ["O", 0.5346, 0.0434, 0.6197], ["P", 0.7025, 0.3477, 0.9325], ["O", 0.3786, 0.9357, 0.7729], ["Ti", 0.9718, 0.3787, 0.7041], ["O", 0.5084, 0.6092, 0.8162], ["N", 0.1371, 0.8238, 0.9617], ["P", 0.0142, 0.855, 0.9528], ["P", 0.5139, 0.6371, 0.7422], ["N", 0.0269, 0.925, 0.9232], ["O", 0.4345, 0.5692, 0.715], ["O", 0.5232, 0.3752, 0.8281], ["P", 0.4766, 0.6435, 0.9473], ["O", 0.4748, 0.7463, 0.7535], ["Ti", 0.7999, 0.5617, 0.8812], ["N", 0.1097, 0.2459, 0.6259], ["O", 0.3864, 0.8221, 0.7049], ["O", 0.15, 0.2541, 0.7512], ["P", 0.1088, 0.6954, 0.8821], ["O", 0.6841, 0.4709, 0.6754], ["Ti", 0.1124, 0.0998, 0.7707], ["O", 0.7203, 0.3835, 0.9637], ["N", 0.4726, 0.4946, 0.9554], ["O", 0.6399, 0.8315, 0.62], ["O", 0.9302, 0.152, 0.9201], ["O", 0.8385, 0.6879, 0.7024], ["Ti", 0.4902, 0.0206, 0.9254], ["O", 0.8674, 0.2493, 0.727], ["P", 0.1909, 0.2204, 0.8243], ["O", 0.3152, 0.1909, 0.6192], ["O", 0.6839, 0.3733, 0.8654], ["O", 0.4186, 0.4991, 0.7611], ["O", 0.5193, 0.1834, 0.7568], ["O", 0.028, 0.1767, 0.6851], ["O", 0.1833, 0.1064, 0.6617], ["O", 0.1714, 0.8125, 0.6211], ["O", 0.233, 0.6805, 0.873], ["O", 0.2913, 0.3255, 0.802], ["O", 0.8167, 0.1489, 0.9642], ["O", 0.0478, 0.0218, 0.8771], ["Ti", 0.1791, 0.6888, 0.9442], ["Ti", 0.4128, 0.3092, 0.9356], ["P", 0.0223, 0.8851, 0.8904], ["O", 0.8352, 0.994, 0.6513], ["O", 0.9838, 0.9355, 0.7578], ["O", 0.2552, 0.1346, 0.8366], ["Ti", 0.5077, 0.8769, 0.7804], ["O", 0.8742, 0.7576, 0.8851], ["P", 0.3734, 0.0523, 0.7558], ["O", 0.1224, 0.2643, 0.9629], ["O", 0.3384, 0.1963, 0.9634], ["O", 0.7853, 0.3777, 0.7632], ["O", 0.095, 0.7703, 0.7241], ["O", 0.6054, 0.7671, 0.9616], ["O", 0.6063, 0.0854, 0.7165], ["O", 0.32, 0.0071, 0.7268], ["P", 0.7763, 0.5307, 0.701], ["Ti", 0.0766, 0.1382, 0.9368], ["O", 0.6658, 0.309, 0.621], ["O", 0.3823, 0.7449, 0.8097], ["Ti", 0.4173, 0.7856, 0.8889], ["O", 0.8917, 0.4937, 0.7025], ["O", 0.0379, 0.5474, 0.623], ["O", 0.6929, 0.7358, 0.6616], ["O", 0.8138, 0.2995, 0.9252], ["P", 0.1678, 0.6829, 0.6345], ["O", 0.0333, 0.9938, 0.968], ["Ti", 0.247, 0.8445, 0.6975], ["O", 0.635, 0.5569, 0.8666], ["Ti", 0.9597, 0.7979, 0.7326], ["O", 0.6562, 0.164, 0.6631], ["N", 0.1692, 0.2898, 0.8516], ["O", 0.0651, 0.5333, 0.9639], ["O", 0.2994, 0.6774, 0.624], ["N", 0.5441, 0.2404, 0.9248], ["O", 0.6787, 0.4585, 0.7272], ["P", 0.7481, 0.4902, 0.7584], ["O", 0.6282, 0.8676, 0.8101], ["O", 0.4632, 0.9547, 0.8841], ["O", 0.4331, 0.316, 0.8774], ["O", 0.5253, 0.5023, 0.6231], ["O", 0.8008, 0.1808, 0.6213], ["Ti", 0.6747, 0.5765, 0.6445], ["O", 0.8734, 0.6365, 0.7573], ["P", 0.1679, 0.1368, 0.6306], ["Ti", 0.6922, 0.1831, 0.7477], ["O", 0.3439, 0.8146, 0.9243], ["O", 0.2743, 0.0908, 0.7717], ["O", 0.817, 0.6464, 0.6216], ["O", 0.1525, 0.4495, 0.7158], ["O", 0.2396, 0.2295, 0.9149], ["O", 0.0701, 0.9891, 0.7056], ["O", 0.6369, 0.4779, 0.7785], ["Ti", 0.2261, 0.1943, 0.8725], ["O", 0.946, 0.3359, 0.6662], ["O", 0.071, 0.636, 0.9129], ["O", 0.4686, 0.664, 0.9164], ["O", 0.0613, 0.9946, 0.6182], ["N", 0.6578, 0.0335, 0.9211], ["Ti", 0.4796, 0.4565, 0.7981], ["O", 0.4764, 0.0144, 0.963], ["O", 0.9711, 0.5921, 0.8664], ["O", 0.1625, 0.696, 0.6658], ["O", 0.7638, 0.4905, 0.9172], ["O", 0.5015, 0.7477, 0.8564], ["O", 0.0608, 0.1217, 0.8067], ["P", 0.1327, 0.1271, 0.6916], ["Ti", 0.2699, 0.3957, 0.728], ["P", 0.5044, 0.7449, 0.8251], ["O", 0.3431, 0.6427, 0.9618], ["P", 0.6894, 0.8635, 0.6502], ["O", 0.3627, 0.9877, 0.6743], ["Ti", 0.5202, 0.9903, 0.6861], ["P", 0.5615, 0.3988, 0.859], ["O", 0.8707, 0.7337, 0.9622], ["Ti", 0.9489, 0.1946, 0.651], ["P", 0.7993, 0.1493, 0.9327]]}, "definitions": "The barrier for holes is the channel's valence edge less the insulator's, and that for electrons is the insulator's conduction edge less the channel's. By our own rule, the glass's valence edge passes over one filled level for every 20 anions, which in oxides usually puts it 0.2 to 0.7 eV under the highest, and with nitrogen can put it further. Its conduction edge passes over up to as many empty levels that are spread over fewer than ten atoms.", "run_times": ["r²SCAN and HSE06 on the channel's crystal (4 atoms): 11 s on 16 vCPUs (Intel Xeon).", "melt, quench and vibrations of the glass with PET-MAD, 6 runs (107 atoms): 1,979 to 2,459 s each on 4 vCPUs (AMD EPYC).", "r²SCAN relaxation of the glass in the DFT code, 6 runs (107 atoms): 301 to 857 s each on 16 vCPUs (Intel Xeon).", "levels of the glass in the DFT code, once with HSE06 and twice with dielectric-dependent PBE0, 6 runs (107 atoms): 351 to 871 s each on 16 vCPUs (Intel Xeon).", "melt and quench of the insulator on the channel with PET-MAD, 10 runs (290 atoms): 789 to 1,749 s each on 16 vCPUs (AMD EPYC, Intel Xeon).", "r²SCAN relaxation of the stack in the DFT code, 10 runs (380 atoms): 482 to 1,601 s each on 16 vCPUs (Intel Xeon)."]}